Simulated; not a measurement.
{"title": "Cl• breaking the Ge–Ge back bond of (*Ge)₂GeCl₂, on Ge(100)-(2×1), with one Cl on each dimer atom (after 1 Cl₂)", "sort": "a radical's attack on a back bond", "process": "chemical etching, by neutral molecules or atoms in a vacuum, with no ions, light or solvent", "equation": "(*Ge)₂GeCl₂ + Cl(g) → (*Ge)GeCl₃ + *Ge•", "notation": "A star marks an atom that is bound to the rest of the solid, a dot a dangling bond, and (g) one molecule or atom in the gas.", "surface": "Ge(100)-(2×1), with one Cl on each dimer atom. The surface had already been through (*Ge)₂(*GeCl)GeCl + Cl₂(g) → (*Ge)₂GeCl₂ + *GeCl₂. Each earlier step gave the lowest such product that a search found, whatever its barrier.", "molecules": ["Cl, chlorine atom"], "series": [{"series": "A radical breaks one of a surface atom's bonds (the surface: Ge(100)-(2×1), with one Cl on each dimer atom; the site: 1; the bond: to *Ge (a back bond); the atom's end groups: Cl₂; the atom's bonds to the solid: 2; the atom that the radical attacks: the reacting one; the earlier steps: 1 × Cl₂)", "what_changes": "the etchant", "here": "Cl"}, {"series": "A radical breaks one of a surface atom's bonds (the etchant: Cl; the atom's end groups: Cl₂; the atom's bonds to the solid: 2; the atom that the radical attacks: the reacting one; the earlier steps: 1 × Cl₂; the kind of bond: one to the solid)", "what_changes": "the surface and its site, and where an atom has unlike bonds the one that breaks", "here": "Ge(100)-(2×1), with one Cl on each dimer atom; site 1; (*Ge)₂GeCl₂; bond to *Ge (a back bond)"}, {"series": "A radical breaks one of a surface atom's bonds (the etchant: Cl; the surface: Ge(100)-(2×1), with one Cl on each dimer atom; the site: 1; the atom's end groups at first: Cl; the atom that the radical attacks: the reacting one; the kind of bond: one to the solid; the earlier steps' gas: Cl₂)", "what_changes": "the number of earlier steps on that atom, and where an atom has unlike bonds the one that breaks", "here": "1, (*Ge)₂GeCl₂, bond to *Ge (a back bond)"}, {"series": "A radical breaks one of a surface atom's bonds (the etchant: X; the surface: Ge(100)-(2×1), with one X on each dimer atom; the site: 1; the bond: to *Ge (a back bond); the atom's end groups: X₂; the atom's bonds to the solid: 2; the atom that the radical attacks: the reacting one; the earlier steps: 1 × X₂)", "what_changes": "the halogen X", "here": "Cl"}], "method": {"slab": "The slab was cut from the bulk crystal, with 7 atomic layers and an H-capped back. The lowest 2 layers and their H are held. For this record DFT relaxed all but the 32 held atoms of the slab's 82 (Ge₅₆H₁₆Cl₁₀), in a periodic cell of 11.31 by 11.31 Å at 90° (1.28 nm²) that is 27.5 Å high.", "dft": "Plane-wave PAW DFT, with a cutoff of 510 eV (around which the plane waves fade out), a 2×2 mesh of k-points shifted from Γ by 0.5 and 0.5 of a step, Gaussian smearing of 0.01 eV and a dipole correction. Each gas is one molecule in a box, at the same cutoff. Structures were converged on r²SCAN+rVV10's own forces, to 0.03 eV/Å unless a doubt says otherwise, by our optimiser, in which a learned potential only chooses the next point. Each energy is then a single point with a search for lower electronic states, magnetic ones included. The values in HSE06-D3(BJ), rev-vdW-DF2 and RPBE are such single points on r²SCAN+rVV10's structures, and not those methods' own minima or saddles. RPBE has no dispersion term, so can put a state that dispersion binds, as it does a large adsorbed molecule, far too high.", "search": "Paths were searched with the potential PET-MAD (PET-MAD-S 1.6, learned from r²SCAN without spin), with D3(BJ) added. From 2 choices of reacting atoms it relaxed 114 poses with the bonds half made, tried to climb from 7 of them to saddles, and drove the bonds from 10 other starts, and found 8 paths, repeats included. The lowest paths, if any, were then tried in DFT. Each saddle has a negative curvature in DFT, and was followed down on both sides. A lower path, or another reaction altogether, may exist. Any barrier between the gas and the path's start wasn't searched for in DFT. Beside those counts, a second search from 24 new starts, with another learned potential, offered DFT two further paths. Paths that begin after some other reaction were refused. That was so for 1 of the first search's tries, so another reaction may come first. The lowest product was also sought by a second search, from new starts. Products with no other broken bond were also sought from every side of the bond. DFT's best path from those searches strayed from the named mechanism, with its top at -1.33 eV from the reactants apart in r²SCAN+rVV10. In a further try DFT led the etchant to the bond along 5 open lines, which PET-MAD had helped to choose. On a line, one of the etchant's atoms was held near points 0.2 Å apart while the rest relaxed roughly, and was then let go. Saddles were sought freely from the humps of any line that ended as asked. Of 5 starts, 4 gave the step's new bonds with no other change, and 1 took the etchant to another atom or bond. On 1 line of the former, the saddle that was found led elsewhere. The path that is given came from that try.", "clusters": "A value “on a cluster” is the slab's in HSE06-D3(BJ), plus the named method's less HSE06-D3(BJ)'s on H12Cl3Ge6, which is cut from each structure around the reacting atoms, with H on its 12 cut bonds. A gas is its own cluster. Those runs are the DFT code's, all-electron and scalar-relativistic, with the functionals in x2c-TZVPPall with added diffuse functions, and with no counterpoise correction. Whatever the cluster leaves out, such as most of a molecule's binding by dispersion, stays the hybrid's. As a test of the cut, the change from r²SCAN+rVV10 to HSE06-D3(BJ) in the barrier differs by 0.02 eV between cluster and slab, or 14% of that value.", "zero_point_terms": "They are harmonic, from the vibrations of 9 atoms at and around the reacting bonds, with all the others held.", "warnings": "The optimiser's points go through the program's interface for dynamics, which can warn of a trajectory's energy whenever the search jumps to an unrelated structure. A real change of electronic state at a given structure shows against its single point, and is then listed as a doubt."}, "known_errors": ["For five abstractions of H from silanes and germane by H or Br atoms in the gas, whose measured activation energies are 0.03 to 0.22 eV, r²SCAN+rVV10 and HSE06-D3(BJ) gave no barrier, and CCSD(T) on r²SCAN+rVV10's paths was 67% too low, so all missed our mark. The highest step of one atom's removal didn't predict the measured activation energies of eight whole etches of Si and SiO₂, and missed our mark. Three of those, all by halogens or their atoms, had a stage for which no path to a stable product was found, and the other five were off by 0.8 eV on average (about 80%).", "In a random 44 steps with a whole barrier, a harder search from another seed moved that by a mean 0.04 eV (3%), and lowered no highest saddle by over 0.05 eV, but in two it found only a barrier 0.3 or 0.5 eV (5 or 48%) higher. Of eight with a partial or stray path, it lowered one by 1.05 eV (75% of those barriers' mean). Of 11 with no barrier, it gave a saddle in one. ", "Energies are electronic ones, extrapolated to no smearing, with no zero-point, thermal or entropy terms and no spin–orbit coupling. They hold for this slab and coverage, and the slab's size wasn't varied for this case.", "A surface that earlier steps prepared may not be in its lowest form. ", "A radical's barrier depends on the side from which it comes, and even a harder search can miss the best side. "], "doubts": ["Semilocal DFT spreads an unpaired electron too widely, which usually lowers a radical's barriers, and can remove them.", "Spin–orbit coupling is left out. It lowers a free halogen atom more than a bound one, so energies from the gas are too low, slightly for Cl and most for I.", "Some of these results are doubtful; see the notes after them."], "reacting_bonds": {"mechanism_searched": "The radical binds to the reacting Ge atom, and the bond parts. An attack on the bond's other atom is another step.", "site_and_mechanism": "directly", "bonds_to_form": ["Ge49–Cl83"], "bonds_to_break": ["Ge49–Ge41"]}, "outcome": "One saddle was found on the path. A free etchant may well be drawn to another atom first.", "values": [{"quantity": "barrier", "definition": "The energy of the saddle less that of the path's start.", "eV": {"r²SCAN+rVV10": 0.11, "HSE06-D3(BJ)": 0.19, "rev-vdW-DF2": 0.09, "RPBE": 0.4, "ωB97M-V on a cluster": 0.22}, "agreement": "The slab's 3 methods with dispersion span 0.10 eV, or 91% of r²SCAN+rVV10's value.", "zero_point_term_to_add_eV": {"r²SCAN+rVV10": 0.0}}, {"quantity": "saddle's energy from the gas", "definition": "The energy of the saddle less that of the reactants apart. It's negative where the saddle lies below the gas's level.", "eV": {"r²SCAN+rVV10": -0.24, "HSE06-D3(BJ)": -0.09, "rev-vdW-DF2": -0.39, "RPBE": 0.26, "ωB97M-V on a cluster": -0.02}, "agreement": "The slab's 3 methods with dispersion agree on the sign, and span 0.30 eV, or 125% of r²SCAN+rVV10's value. RPBE, without dispersion, has the opposite sign to r²SCAN+rVV10.", "zero_point_term_to_add_eV": {"r²SCAN+rVV10": 0.01}}, {"quantity": "reverse barrier", "definition": "The energy of the saddle less that of the path's end.", "eV": {"r²SCAN+rVV10": 2.05, "HSE06-D3(BJ)": 2.13, "rev-vdW-DF2": 1.84, "RPBE": 2.0, "ωB97M-V on a cluster": 2.24}, "agreement": "The slab's 3 methods with dispersion span 0.29 eV, or 14% of r²SCAN+rVV10's value.", "zero_point_term_to_add_eV": {"r²SCAN+rVV10": -0.02}}, {"quantity": "adsorption energy", "definition": "The energy of the path's start less that of the reactants apart. It's negative where the gas binds, before it reacts. Only places near the reacting sites were searched.", "eV": {"r²SCAN+rVV10": -0.35, "HSE06-D3(BJ)": -0.27, "rev-vdW-DF2": -0.47, "RPBE": -0.13, "ωB97M-V on a cluster": -0.24}, "agreement": "The slab's 3 methods with dispersion agree on the sign, and span 0.20 eV, or 57% of r²SCAN+rVV10's value. RPBE, without dispersion, has the same sign as r²SCAN+rVV10.", "zero_point_term_to_add_eV": {"r²SCAN+rVV10": 0.01}}, {"quantity": "reaction energy", "definition": "The energy of the path's end less that of the reactants apart. It's negative where the step releases energy. The product is the minimum in which this path ends, and may not be the lowest.", "eV": {"r²SCAN+rVV10": -2.29, "HSE06-D3(BJ)": -2.21, "rev-vdW-DF2": -2.22, "RPBE": -1.73, "ωB97M-V on a cluster": -2.26}, "agreement": "The slab's 3 methods with dispersion agree on the sign, and span 0.08 eV, or 3% of r²SCAN+rVV10's value. RPBE, without dispersion, has the same sign as r²SCAN+rVV10.", "zero_point_term_to_add_eV": {"r²SCAN+rVV10": 0.03}}], "rate_constants": {"about": "log₁₀ of rates in s⁻¹ over one saddle at one site, by harmonic transition-state theory. Each takes its method's energies, and r²SCAN+rVV10's quantum vibrations of the atoms that the zero-point terms cover, with those under 50 cm⁻¹ raised to that. The spread is that of the methods with dispersion. It isn't the whole error, since tunnelling, other paths, anharmonic motion and the other atoms' entropy are left out. None is given where a barrier is too low for the theory, or from a molecule that the method binds by under 3kT. They haven't been checked against measurements, and aren't rates of growth or etching.", "tables": [{"of": "From the gas over the saddle. It's for a free site and an ideal gas at 1 Torr, and holds while adsorbed molecules mostly desorb again. None is given where they would mostly fill the site.", "rates": [{"celsius": 25, "log10_per_second": {"r²SCAN+rVV10": null, "HSE06-D3(BJ)": 4.7, "rev-vdW-DF2": null, "RPBE": -1.2, "ωB97M-V on a cluster": 3.6}}, {"celsius": 250, "log10_per_second": {"r²SCAN+rVV10": null, "HSE06-D3(BJ)": 4.2, "rev-vdW-DF2": null, "RPBE": 0.8, "ωB97M-V on a cluster": 3.5}}, {"celsius": 600, "log10_per_second": {"r²SCAN+rVV10": null, "HSE06-D3(BJ)": 4.0, "rev-vdW-DF2": null, "RPBE": 2.0, "ωB97M-V on a cluster": 3.6}}]}, {"of": "From the path's start over the saddle. The molecule can desorb instead, so this doesn't rank gases by how readily they react.", "rates": [{"celsius": 25, "log10_per_second": {"r²SCAN+rVV10": 9.7, "HSE06-D3(BJ)": 8.5, "rev-vdW-DF2": 10.2, "RPBE": 4.9, "ωB97M-V on a cluster": 7.9}, "spread_in_decades": 2.3}, {"celsius": 250, "log10_per_second": {"r²SCAN+rVV10": 10.5, "HSE06-D3(BJ)": 9.8, "rev-vdW-DF2": 10.8, "RPBE": null, "ωB97M-V on a cluster": 9.5}, "spread_in_decades": 1.3}, {"celsius": 600, "log10_per_second": {"r²SCAN+rVV10": 11.0, "HSE06-D3(BJ)": 10.6, "rev-vdW-DF2": 11.1, "RPBE": null, "ωB97M-V on a cluster": 10.3}, "spread_in_decades": 0.8}]}, {"of": "Backwards from the path's end over the saddle.", "rates": [{"celsius": 25, "log10_per_second": {"r²SCAN+rVV10": -21.9, "HSE06-D3(BJ)": -23.3, "rev-vdW-DF2": -18.3, "RPBE": -21.0, "ωB97M-V on a cluster": -25.2}, "spread_in_decades": 6.9}, {"celsius": 250, "log10_per_second": {"r²SCAN+rVV10": -7.1, "HSE06-D3(BJ)": -7.8, "rev-vdW-DF2": -5.0, "RPBE": -6.6, "ωB97M-V on a cluster": -8.9}, "spread_in_decades": 3.9}, {"celsius": 600, "log10_per_second": {"r²SCAN+rVV10": 0.8, "HSE06-D3(BJ)": 0.4, "rev-vdW-DF2": 2.1, "RPBE": 1.1, "ωB97M-V on a cluster": -0.3}, "spread_in_decades": 2.4}]}]}, "notes": ["A separate search over sites and conformers found no product of this equation alone that lies more than 0.05 eV below this path's.", "rev-vdW-DF2's values are less sure, since the program warned of the path's end (changed spin)."], "states": {"about": "All of these are r²SCAN+rVV10's, unless a key names another method. An atom's number is its place in the cell, and a bonded neighbour is any atom within about 1.3 times the sum of the covalent radii, which at a saddle can be a mere contact. Energies count from the surface before the step, with any arriving gas far away. An imaginary wavenumber is from DFT's curvature along a direction that the optimiser's model gave, so its size is a lower limit. Bader's charges are left out where their basins were doubtful, and on a slab with covalent bonds between like atoms, where their signs can mislead. Löwdin's are on another scale, and are too positive by the electrons that their orbitals miss, as their mean shows. Atoms' moments are Hirshfeld's. A slab's gap and edges are those of the whole thin slab at its k-points, surface states and underside included, so they aren't the material's own. Those points omit Γ, so they can overstate even the slab's gap, and serve only to compare states. The dipole is the whole cell's, and is positive where its positive end is on top.", "in_order": [{"state": "the surface before the step", "is": "a minimum", "lengths_Å": {"Ge49–Ge41": 2.51}, "bonded_neighbours_Å": {"Ge41": "Ge36 2.44, Ge56 2.46, Ge49 2.51, Ge33 2.52", "Ge49": "Cl73 2.14, Cl81 2.22, Ge42 2.41, Ge41 2.51"}, "loewdin_charges_e": {"Ge41": 0.01, "Ge49": 0.54, "mean of all atoms": 0.03}, "gap_eV": {"r²SCAN+rVV10": 1.29, "HSE06-D3(BJ)": 1.71}, "band_edges_from_the_vacuum_eV": {"r²SCAN+rVV10": {"highest_filled": -6.42, "lowest_empty": -5.13}, "HSE06-D3(BJ)": {"highest_filled": -6.68, "lowest_empty": -4.97}}, "dipole_e_Å": -1.14}, {"state": "the arriving gas", "is": "an atom of Cl", "bonded_neighbours_Å": {"Cl83": "none"}, "loewdin_charges_e": {"Cl83": 0.01, "mean of all atoms": 0.01}, "moments_muB": {"molecule": 1.0, "Cl83": 1.0}}, {"state": "the path's start", "is": "a minimum", "energy_eV": -0.35, "lengths_Å": {"Ge49–Cl83": 4.55, "Ge49–Ge41": 2.51}, "bonded_neighbours_Å": {"Ge41": "Ge36 2.44, Ge56 2.46, Ge49 2.51, Ge33 2.52", "Ge49": "Cl73 2.13, Cl81 2.22, Ge42 2.42, Ge41 2.51", "Cl83": "none"}, "loewdin_charges_e": {"Ge41": 0.01, "Ge49": 0.54, "Cl83": -0.18, "mean of all atoms": 0.03}, "moments_muB": {"cell": 1.0, "Cl83": 0.75, "Cl74": 0.16}, "gap_eV": {"r²SCAN+rVV10": 0.44, "HSE06-D3(BJ)": 0.99}, "dipole_e_Å": -1.39}, {"state": "the saddle", "is": "a saddle", "energy_eV": -0.24, "lengths_Å": {"Ge49–Cl83": 3.24, "Ge49–Ge41": 2.53}, "angles_deg": {"Ge41–Ge49–Cl83": 148}, "imaginary_wavenumber_per_cm": 28, "bonded_neighbours_Å": {"Ge41": "Ge36 2.44, Ge56 2.45, Ge33 2.51, Ge49 2.53", "Ge49": "Cl73 2.15, Cl81 2.24, Ge42 2.44, Ge41 2.53", "Cl83": "none"}, "loewdin_charges_e": {"Ge41": 0.0, "Ge49": 0.56, "Cl83": -0.22, "mean of all atoms": 0.03}, "moments_muB": {"cell": 1.0, "Cl83": 0.65, "Cl74": 0.17}, "gap_eV": {"r²SCAN+rVV10": 0.38, "HSE06-D3(BJ)": 0.9}, "dipole_e_Å": -1.23}, {"state": "the path's end", "is": "a minimum", "energy_eV": -2.29, "lengths_Å": {"Ge49–Cl83": 2.16, "Ge49–Ge41": 3.87}, "bonded_neighbours_Å": {"Ge41": "Ge56 2.44, Ge33 2.44, Ge36 2.45", "Ge49": "Cl81 2.14, Cl83 2.16, Cl73 2.17, Ge42 2.49", "Cl83": "Ge49 2.16"}, "loewdin_charges_e": {"Ge41": 0.03, "Ge49": 0.74, "Cl83": -0.21, "mean of all atoms": 0.03}, "moments_muB": {"cell": 1.0, "Ge41": 0.44}, "gap_eV": {"r²SCAN+rVV10": 0.63, "HSE06-D3(BJ)": 0.95}, "dipole_e_Å": -1.14}]}, "structures": {"about": "Positions in Å of the reacting groups and the atoms that hold them, with the vacuum along +z. The minima and saddles are r²SCAN+rVV10's. The slab is periodic in its plane, so two bonded atoms may be printed a cell apart.", "the path's start": "Ge33 2.89 5.61 12.77; Ge36 5.72 2.80 12.48; Ge41 4.46 4.13 14.09; Ge42 7.10 7.24 13.93; Ge49 5.90 5.72 15.39; Ge56 3.44 2.26 15.32; Cl73 4.35 6.39 16.68; Cl81 7.62 5.66 16.79; Cl83 6.77 8.25 19.07", "the saddle": "Ge33 2.90 5.61 12.74; Ge36 5.72 2.79 12.49; Ge41 4.48 4.17 14.07; Ge42 7.08 7.27 14.01; Ge49 5.91 5.71 15.48; Ge56 3.40 2.31 15.26; Cl73 4.32 5.88 16.91; Cl81 7.78 5.56 16.71; Cl83 6.08 8.14 17.61", "the path's end": "Ge33 2.83 5.65 12.65; Ge36 5.67 2.85 12.45; Ge41 4.36 4.27 13.95; Ge42 7.16 7.10 14.18; Ge49 6.08 6.73 16.40; Ge56 3.35 2.42 15.18; Cl73 4.12 5.85 16.62; Cl81 7.18 6.23 18.16; Cl83 5.73 8.84 16.74"}, "notes_on_the_results": {"doubts": ["The layer is crowded, with a Cl of the reacting atom 2.97 Å from another atom's, and the energies include that strain or its relief.", "A lower electronic state turned up at the path's end, and was relaxed there. The path itself was followed in a higher one."]}, "run_times": ["search for the lowest product with the learned potential PET-MAD and D3(BJ), 2 runs (82 to 83 atoms): 232 to 235 s each on 16 vCPUs (AMD EPYC).", "r²SCAN+rVV10 relaxation, with the learned potential PET-MAD choosing the steps, 12 runs (80 to 83 atoms): 46 to 2,391 s each on 16 vCPUs (AMD EPYC, Intel Xeon).", "r²SCAN+rVV10 single point, with a search for lower electronic states, 18 runs (80 to 83 atoms): 87 to 822 s each on 16 vCPUs (AMD EPYC, Intel Xeon, Intel Xeon Platinum 8488C).", "r²SCAN+rVV10 relaxation of a molecule in the DFT code, with the learned potential PET-MAD choosing the steps, 2 runs (1 to 2 atoms): 10 to 75 s each on 8 vCPUs (AMD EPYC).", "r²SCAN+rVV10 single point of a molecule in the DFT code, with a search for lower electronic states, 2 runs (1 to 2 atoms): 13 to 127 s each on 8 vCPUs (AMD EPYC).", "relaxations with the learned potential PET-MAD and D3(BJ) (82 atoms): 156 s on 8 vCPUs (AMD EPYC).", "search for the step's paths with the learned potential PET-MAD and D3(BJ) (83 atoms): 1,447 s on 16 vCPUs (AMD EPYC).", "starts for a second search with the learned potential PET-MAD and D3(BJ) (83 atoms): 262 s on 8 vCPUs (AMD EPYC).", "searches for saddles and their ends with a learned potential, and not DFT (83 atoms): 22 s on one shared H100.", "single points on a second search's paths with the learned potential PET-MAD and D3(BJ) (83 atoms): 121 s on 4 vCPUs (AMD EPYC).", "r²SCAN+rVV10 search for saddles and their ends in the DFT code, with the learned potential PET-MAD choosing the steps (83 atoms): 13,801 s on 16 vCPUs (AMD EPYC).", "first guesses at the step's saddles with the learned potential PET-MAD and D3(BJ) (83 atoms): 240 s on 16 vCPUs (AMD EPYC).", "relaxations with a learned potential, and not DFT (83 atoms): 35 s on one shared H100.", "checks of the proposed structures with the learned potential PET-MAD and D3(BJ) (83 atoms): 14 s on 8 vCPUs (AMD EPYC).", "rev-vdW-DF2 single point of a molecule in the DFT code, with a search for lower electronic states (1 atoms): 102 s on 8 vCPUs (AMD EPYC).", "RPBE single point of a molecule in the DFT code, with a search for lower electronic states (1 atoms): 35 s on 8 vCPUs (AMD EPYC).", "HSE06-D3(BJ) single point of a molecule in the DFT code, with a search for lower electronic states (1 atoms): 33 s on 8 vCPUs (AMD EPYC).", "rev-vdW-DF2 single point, with a search for lower electronic states, 2 runs (82 to 83 atoms): 107 to 147 s each on 16 vCPUs (AMD EPYC).", "RPBE single point, with a search for lower electronic states, 2 runs (82 to 83 atoms): 56 to 264 s each on 16 vCPUs (AMD EPYC).", "HSE06-D3(BJ) single point, with a search for lower electronic states (82 atoms): 22 s on one H200.", "rev-vdW-DF2 single points on 3 structures in the DFT code, with a search for lower electronic states, 2 runs (83 atoms): 380 to 739 s each on 16 vCPUs (AMD EPYC, Intel Xeon 6975P-C).", "RPBE single points on 3 structures in the DFT code, with a search for lower electronic states, 2 runs (83 atoms): 294 to 1,291 s each on 16 vCPUs (AMD EPYC, Intel Xeon).", "HSE06-D3(BJ) single points on 3 structures in the DFT code, with a search for lower electronic states (83 atoms): 94 s on one H200.", "r²SCAN+rVV10 force constants by finite differences in the DFT code, 9 runs (82 to 83 atoms): 661 to 4,709 s each on 16 vCPUs (AMD EPYC, Intel Xeon).", "r²SCAN+rVV10 force constants by finite differences in the DFT code (1 atoms): 80 s on 8 vCPUs (AMD EPYC).", "HSE06-D3(BJ) single point, with a search for lower electronic states (83 atoms): 34 s on one H100.", "search for open lines to the bond with the learned potential PET-MAD and D3(BJ) (83 atoms): 789 s on 16 vCPUs (AMD EPYC).", "r²SCAN+rVV10 search for a direct attack in the DFT code, with the learned potential PET-MAD choosing the steps, 5 runs (83 atoms): 2,520 to 19,531 s each on 16 vCPUs (AMD EPYC, Intel Xeon).", "search for an intact product with the learned potential PET-MAD and D3(BJ) (83 atoms): 380 s on 16 vCPUs (AMD EPYC).", "HSE06-D3(BJ) single points on 3 structures in the DFT code, with a search for lower electronic states (83 atoms): 80 s on one H100.", "single points of a molecule or a capped cluster in HSE06-D3(BJ), ωB97M-V, r²SCAN+rVV10, in a triple-zeta basis, in the DFT code, 5 runs (1 to 21 atoms): 4 to 348 s each on 8 vCPUs (AMD EPYC, Intel Xeon)."]}